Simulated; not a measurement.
{"title": "On GaF₃(01-12) with one added GaF₃ unit, Hacac hands one acac to one Ga atom, and leaves with one of the surface's halogen atoms", "sort": "barrier of a ligand exchange", "process": "A model of a step in thermal atomic layer etching. Materials and reagents are varied systematically, so this pair needn't be a known or workable etch.", "equation": "F* + Hacac → acac* + HF", "notation": "A star marks what is bound to the surface. Each gas is the one written molecule, though some would condense or form dimers, as those of Al and Ga do strongly. acac is acetylacetonate.", "surface": "GaF₃(01-12) with one added GaF₃ unit. The reacting atom is the added Ga. It starts with 6 F as neighbours, of which 1 F is terminal. Only paths that hand the ligand to that atom were searched.", "series": [{"series": "On fluorides and fluorinated surfaces, Hacac hands one acac to a metal atom, and leaves with one of the surface's halogen atoms", "what_changes": "the surface", "here": "GaF₃(01-12) with one added GaF₃ unit"}, {"series": "On surfaces of GaF₃, Hacac hands one acac to a metal atom, and leaves with one of the surface's halogen atoms", "what_changes": "the face or the site", "here": "GaF₃(01-12) with one added GaF₃ unit"}, {"series": "On GaF₃(01-12) with one added GaF₃ unit, a reagent hands one acac to one Ga atom, and leaves with one of the surface's halogen atoms", "what_changes": "the reagent", "here": "Hacac"}, {"series": "On GaF₃(01-12) with one added GaF₃ unit, HL hands one L to one Ga atom, and leaves with one of the surface's halogen atoms", "what_changes": "the ligand L", "here": "acac"}], "method": {"slab": "The slab was cut from the crystal, at r²SCAN+rVV10's lattice, as a stoichiometric and nonpolar one whose ending the learned potential PET-MAD chose. Both its sides were relaxed in r²SCAN+rVV10 before its lowest atoms were held. One formula unit was then put on top, in the lowest place that the potential found, as a model of a rough surface. For this record DFT relaxed all but the 56 held atoms of the slab's 196 (Ga₄₉F₁₄₇), in a periodic cell of 14.21 by 14.21 Å at 86° (2.01 nm²) that is 30 Å high.", "dft": "Plane-wave PAW DFT, with a cutoff of 570 eV (around which the plane waves fade out), the Γ point alone, Gaussian smearing of 0.02 eV and a dipole correction. Each gas is one molecule in a box, at the same cutoff. Structures were converged on r²SCAN+rVV10's own forces, to 0.03 eV/Å unless a doubt says otherwise, by our optimiser, in which a learned potential only chooses the next point. Each energy is then a single point with a search for lower electronic states, magnetic ones included. The values in HSE06-D3(BJ), rev-vdW-DF2, RPBE and ωB97M-V are such single points on r²SCAN+rVV10's structures, and not those methods' own minima or saddles. RPBE has no dispersion term, so can put a state that dispersion binds, as it does a large adsorbed molecule, far too high.", "search": "Paths were searched with the potential PET-MAD (PET-MAD-S 1.6, learned from r²SCAN without spin), with D3(BJ) added. From 30 choices of reacting atoms it relaxed 288 poses with the bonds half made, tried to climb from 52 of them to saddles, and drove the bonds from 20 other starts, and found 15 paths, repeats included. The choices were of these sorts: H goes to a terminal F of the same Ga atom; H goes to a bridging F of the same Ga atom; H goes to a bridging F that isn't bonded to that Ga atom; H goes to a terminal F that isn't bonded to that Ga atom. 2 of the lowest paths were then tried in DFT. The record gives one that runs downhill from the gas if there is one, and otherwise the lowest, preferring those without side reactions. Each saddle has a negative curvature in DFT, and was followed down on both sides. A lower path, or another reaction altogether, may exist. Any barrier between the gas and the path's start wasn't searched for in DFT. Where a path's products lie above its saddle, it was ranked mostly by their energy in the potential. The potential also searched for deeper bound states, from about 30 starts in which the ligand had already passed. By the potential, none was deep enough for its rise to the products to exceed the path's largest.", "zero_point_terms": "They are harmonic, from the vibrations of 12 atoms at and around the reacting bonds, with all the others held. None is given for a value whose free molecule isn't wholly among those atoms.", "warnings": "The optimiser's points go through the program's interface for dynamics, which can warn of a trajectory's energy whenever the search jumps to an unrelated structure. A real change of electronic state at a given structure shows against its single point, and is then listed as a doubt."}, "known_errors": ["This sort missed our check against the temperatures at which chlorosilanes begin to exchange Cl for F on fluoride powders, which tests only an order. Over 14 cases, the path's highest point over the free reagent in r²SCAN+rVV10 put 16 of 22 like pairs (73%) in the measured order, where the mark was 75% and chance gives 50%. No other reagent or sort of surface was tested. Si(CH₃)₄, which doesn't react, lay above SiCl₄ on 5 of the 5 fluorides that have both values, where the mark was 5 of 6. No single step's measured barrier was found.", "A search with twice the effort and another seed led DFT to a highest saddle or a product over 0.1 eV lower in 8 of 28 repeated cases (by up to 1.19 eV), and to another sort of outcome in 3. On bare oxides alone, it found a lower one in 4 of 7. A finer k-mesh changed 14 cases' energies by 0.003 eV on average (0.4% of their mean size), and by at most 0.01.", "Molecules and crystals passed our check of the changes between like cases, against measured or tabulated enthalpies, which include the vibrations that these energies lack. r²SCAN+rVV10's mean errors, with their shares of the enthalpies' mean size, were 0.17 eV (5%) for 19 sublimations of halides, 0.10 eV (9%) for 13 gaseous dimers and adducts, 0.31 eV (33%) for 9 gas reactions that each exchange two to four F for Cl (half of it from InF₃ alone) and 0.33 eV (35%) for 4 reactions that form gaseous acetylacetonates. In the first two groups its values mostly lie above the enthalpies. On r²SCAN+rVV10's structures the four shares were 4, 8, 50 and 52% in HSE06-D3(BJ); 11, 10, 39 and 46% in rev-vdW-DF2; 43, 42, 41 and 53% in RPBE; 4, 5, 35 and 24% in ωB97M-V.", "Energies are electronic ones, extrapolated to no smearing, with no zero-point, thermal or entropy terms and no spin–orbit coupling. They hold for this slab and coverage, and the slab's size wasn't varied for this case."], "doubts": ["Some of these results are doubtful; see the notes after them."], "reacting_bonds": {"site_and_mechanism": "H goes to a terminal F of the same Ga atom", "bonds_to_form": ["O198–Ga193", "H197–F195"], "bonds_to_break": ["H197–O204"], "bonds_free_to_break_or_stay": ["F195–Ga193"]}, "outcome": "One saddle was found on the path. The step's largest rise is from the adsorbed complex to the products apart.", "values": [{"quantity": "barrier", "definition": "The energy of the saddle less that of the adsorbed complex. The path itself starts 1.21 eV above the latter, and no barrier between those two was calculated.", "eV": {"r²SCAN+rVV10": 1.55, "HSE06-D3(BJ)": 1.38, "rev-vdW-DF2": 1.32, "RPBE": 0.87, "ωB97M-V": 1.56}, "agreement": "The slab's 4 methods with dispersion span 0.24 eV, or 15% of r²SCAN+rVV10's value.", "zero_point_term_to_add_eV": {"r²SCAN+rVV10": -0.14}}, {"quantity": "saddle's energy from the gas", "definition": "The energy of the saddle less that of the reactants apart. It's negative where the saddle lies below the gas's level.", "eV": {"r²SCAN+rVV10": -0.7, "HSE06-D3(BJ)": -0.6, "rev-vdW-DF2": -0.56, "RPBE": 0.15, "ωB97M-V": -0.64}, "agreement": "The slab's 4 methods with dispersion agree on the sign, and span 0.14 eV, or 20% of r²SCAN+rVV10's value. RPBE, without dispersion, has the opposite sign to r²SCAN+rVV10."}, {"quantity": "reverse barrier", "definition": "The energy of the saddle less that of the path's end.", "eV": {"r²SCAN+rVV10": 0.24, "HSE06-D3(BJ)": 0.27, "rev-vdW-DF2": 0.21, "RPBE": 0.3, "ωB97M-V": 0.33}, "agreement": "The slab's 4 methods with dispersion span 0.12 eV, or 50% of r²SCAN+rVV10's value.", "zero_point_term_to_add_eV": {"r²SCAN+rVV10": -0.08}}, {"quantity": "largest rise", "definition": "Each method's own largest rise from one state to a later one, between the reactants and the products, among the states that it calculated. In r²SCAN+rVV10 it's from the adsorbed complex to the products apart.", "eV": {"r²SCAN+rVV10": 1.66, "HSE06-D3(BJ)": 1.38, "rev-vdW-DF2": 1.33, "RPBE": 0.87, "ωB97M-V": 1.56}, "agreement": "The slab's 4 methods with dispersion span 0.33 eV, or 20% of r²SCAN+rVV10's value.", "zero_point_term_to_add_eV": {"r²SCAN+rVV10": -0.13}}, {"quantity": "adsorption energy", "definition": "The energy of the adsorbed complex less that of the reactants apart. It's negative where the gas binds, before it reacts. Only places near the reacting sites were searched.", "eV": {"r²SCAN+rVV10": -2.25, "HSE06-D3(BJ)": -1.98, "rev-vdW-DF2": -1.88, "RPBE": -0.72, "ωB97M-V": -2.2}, "agreement": "The slab's 4 methods with dispersion agree on the sign, and span 0.37 eV, or 16% of r²SCAN+rVV10's value. RPBE, without dispersion, has the same sign as r²SCAN+rVV10."}, {"quantity": "reaction energy", "definition": "The energy of the products apart less that of the reactants apart. It's negative where the step releases energy. The surface after was relaxed from this path's end, and may not be in its lowest form.", "eV": {"r²SCAN+rVV10": -0.58, "HSE06-D3(BJ)": -0.63, "rev-vdW-DF2": -0.55, "RPBE": -0.21, "ωB97M-V": -0.67}, "agreement": "The slab's 4 methods with dispersion agree on the sign, and span 0.12 eV, or 21% of r²SCAN+rVV10's value. RPBE, without dispersion, has the same sign as r²SCAN+rVV10."}, {"quantity": "reaction energy before anything leaves", "definition": "The energy of the path's end less that of the reactants apart.", "eV": {"r²SCAN+rVV10": -0.94, "HSE06-D3(BJ)": -0.87, "rev-vdW-DF2": -0.77, "RPBE": -0.15, "ωB97M-V": -0.97}, "agreement": "The slab's 4 methods with dispersion agree on the sign, and span 0.20 eV, or 21% of r²SCAN+rVV10's value. RPBE, without dispersion, has the same sign as r²SCAN+rVV10."}, {"quantity": "desorption energy of what leaves", "definition": "The energy of the products apart less that of the path's end. It includes the surface's relaxation afterwards, and no barrier to it was searched for.", "eV": {"r²SCAN+rVV10": 0.35, "HSE06-D3(BJ)": 0.24, "rev-vdW-DF2": 0.22, "RPBE": -0.06, "ωB97M-V": 0.3}, "agreement": "The slab's 4 methods with dispersion agree on the sign, and span 0.13 eV, or 37% of r²SCAN+rVV10's value. RPBE, without dispersion, has the opposite sign to r²SCAN+rVV10.", "zero_point_term_to_add_eV": {"r²SCAN+rVV10": -0.07}}, {"quantity": "reaction energy once the surface has settled", "definition": "The same equation's energy, with the surface after in the lowest form that a separate search found for the ligand on that atom. It was relaxed by DFT, at a cutoff of 570 eV throughout, and no path to it was calculated. This record's doubts don't cover that form. r²SCAN+rVV10 chose that product, and in RPBE the path's own is lower.", "eV": {"r²SCAN+rVV10": -0.9, "rev-vdW-DF2": -0.68, "RPBE": 0.47, "HSE06-D3(BJ)": -0.75, "ωB97M-V": -0.98}, "agreement": "The slab's 4 methods with dispersion agree on the sign, and span 0.30 eV, or 33% of r²SCAN+rVV10's value. RPBE, without dispersion, has the opposite sign to r²SCAN+rVV10."}], "rate_constants": {"about": "log₁₀ of rates in s⁻¹ over one saddle at one site, by harmonic transition-state theory. Each takes its method's energies, and r²SCAN+rVV10's quantum vibrations of the atoms that the zero-point terms cover, with those under 50 cm⁻¹ raised to that. The spread is that of the methods with dispersion. It isn't the whole error, since tunnelling, other paths, anharmonic motion and the other atoms' entropy are left out. None is given where a barrier is too low for the theory, or from a molecule that the method binds by under 3kT. They haven't been checked against measurements, and aren't rates of growth or etching.", "tables": [{"of": "From the adsorbed complex over the saddle. The molecule can desorb instead, so this doesn't rank gases by how readily they react. The products lie above this saddle, so the whole step can be far slower.", "rates": [{"celsius": 150, "log10_per_second": {"r²SCAN+rVV10": -4.2, "HSE06-D3(BJ)": -2.2, "rev-vdW-DF2": -1.4, "RPBE": 3.9, "ωB97M-V": -4.3}, "spread_in_decades": 2.9}, {"celsius": 250, "log10_per_second": {"r²SCAN+rVV10": -1.0, "HSE06-D3(BJ)": 0.7, "rev-vdW-DF2": 1.3, "RPBE": 5.6, "ωB97M-V": -1.1}, "spread_in_decades": 2.4}, {"celsius": 350, "log10_per_second": {"r²SCAN+rVV10": 1.3, "HSE06-D3(BJ)": 2.6, "rev-vdW-DF2": 3.1, "RPBE": 6.8, "ωB97M-V": 1.2}, "spread_in_decades": 1.9}]}, {"of": "Backwards from the path's end over the saddle. The molecule can desorb instead, so this doesn't rank gases by how readily they react.", "rates": [{"celsius": 150, "log10_per_second": {"r²SCAN+rVV10": 10.3, "HSE06-D3(BJ)": 9.9, "rev-vdW-DF2": 10.6, "RPBE": null, "ωB97M-V": 9.2}, "spread_in_decades": 1.4}, {"celsius": 250, "log10_per_second": {"r²SCAN+rVV10": 10.6, "HSE06-D3(BJ)": 10.3, "rev-vdW-DF2": 10.9, "RPBE": null, "ωB97M-V": 9.7}, "spread_in_decades": 1.2}, {"celsius": 350, "log10_per_second": {"r²SCAN+rVV10": 10.8, "HSE06-D3(BJ)": 10.6, "rev-vdW-DF2": null, "RPBE": null, "ωB97M-V": 10.1}}]}]}, "states": {"about": "All of these are r²SCAN+rVV10's, unless a key names another method. An atom's number is its place in the cell, and a bonded neighbour is any atom within about 1.3 times the sum of the covalent radii, which at a saddle can be a mere contact. Energies count from the surface before the step, with any arriving gas far away. An imaginary wavenumber is from DFT's curvature along a direction that the optimiser's model gave, so its size is a lower limit. Stiff vibrations are the harmonic ones above 1300 cm⁻¹, of the atoms around the reacting bonds alone. A slab's gap and edges are those of the whole thin slab at its k-points, surface states and underside included, so they aren't the material's own. Where a molecule has no bound empty level, its LUMO is a state of its box. The dipole is the whole cell's, and is positive where its positive end is on top.", "in_order": [{"state": "the surface before the step", "is": "a minimum", "lengths_Å": {"F195–Ga193": 1.72}, "bonded_neighbours_Å": {"Ga193": "F195 1.72, F194 1.91, F196 1.93, F177 1.97, F184 1.98, F172 2.29", "F195": "Ga193 1.72"}, "bader_charges_e": {"Ga193": 2.18, "F195": -0.7}, "gap_eV": {"r²SCAN+rVV10": 4.47, "HSE06-D3(BJ)": 6.02}, "band_edges_from_the_vacuum_eV": {"r²SCAN+rVV10": {"highest_filled": -10.18, "lowest_empty": -5.71}, "HSE06-D3(BJ)": {"highest_filled": -11.37, "lowest_empty": -5.35}}, "dipole_e_Å": 0.08}, {"state": "the arriving gas", "is": "a molecule of C₅H₈O₂", "lengths_Å": {"H197–O204": 1.03}, "stiff_vibrations_per_cm": [1336, 1555, 1634, 2609], "bonded_neighbours_Å": {"H197": "O204 1.03", "O198": "C199 1.25", "O204": "H197 1.03, C202 1.31"}, "bader_charges_e": {"H197": 0.64, "O198": -1.2, "O204": -1.2}, "homo_lumo_gap_eV": {"r²SCAN+rVV10": 4.08, "HSE06-D3(BJ)": 4.96}}, {"state": "the adsorbed complex", "is": "a minimum off the path, the lowest that was found with the gas whole, which may lie at another site", "energy_eV": -2.25, "lengths_Å": {"H197–O204": 0.99, "O198–Ga42": 1.9, "C199–Ga42": 2.95}, "stiff_vibrations_per_cm": [1363, 1499, 1505, 3369], "bonded_neighbours_Å": {"Ga42": "F165 1.88, F164 1.89, F168 1.89, F166 1.93, F167 1.93, O198 1.90", "H197": "O204 0.99", "O198": "C199 1.29, Ga42 1.90", "C199": "O198 1.29, C201 1.40, C200 1.48", "O204": "H197 0.99, C202 1.30"}, "bader_charges_e": {"Ga42": 2.22, "H197": 0.65, "O198": -1.24, "C199": 0.78, "O204": -1.18, "sum over the atoms from the gas": 0.17}, "gap_eV": {"r²SCAN+rVV10": 2.73, "HSE06-D3(BJ)": 3.61}, "dipole_e_Å": 1.37, "other_bonds_since_the_reactants": "Ga42–O198 formed"}, {"state": "the path's start", "is": "a minimum", "energy_eV": -1.03, "lengths_Å": {"O198–Ga193": 1.87, "H197–F195": 1.69, "H197–O204": 0.99, "F195–Ga193": 1.78}, "other_bonds_since_the_reactants": "F177–Ga193 parted"}, {"state": "the saddle", "is": "a saddle", "energy_eV": -0.7, "lengths_Å": {"O198–Ga193": 1.87, "H197–F195": 1.17, "H197–O204": 1.19, "F195–Ga193": 1.93}, "angles_deg": {"F195–Ga193–O198": 92, "O204–H197–F195": 144, "Ga193–F195–H197": 78}, "imaginary_wavenumber_per_cm": 570, "stiff_vibrations_per_cm": [1374, 1530, 1705], "bonded_neighbours_Å": {"Ga193": "O198 1.87, O204 2.12, F196 1.91, F184 1.91, F195 1.93, F194 1.95", "F195": "H197 1.17, Ga193 1.93", "H197": "F195 1.17, O204 1.19", "O198": "C199 1.27, Ga193 1.87", "O204": "H197 1.19, C202 1.33, Ga193 2.12"}, "bader_charges_e": {"Ga193": 2.16, "F195": -0.72, "H197": 0.68, "O198": -1.21, "O204": -1.25}, "gap_eV": {"r²SCAN+rVV10": 3.0, "HSE06-D3(BJ)": 3.9}, "dipole_e_Å": 1.56, "other_bonds_since_the_reactants": "F172–Ga193 and F177–Ga193 parted"}, {"state": "the path's end", "is": "a minimum", "energy_eV": -0.94, "lengths_Å": {"O198–Ga193": 1.87, "H197–F195": 0.94, "H197–O204": 2.03, "F195–Ga193": 2.18}, "stiff_vibrations_per_cm": [1346, 1511, 3816], "bonded_neighbours_Å": {"Ga193": "O198 1.87, O204 1.91, F196 1.92, F184 1.93, F194 1.94, F195 2.18", "F195": "H197 0.94, Ga193 2.18", "H197": "F195 0.94", "O198": "C199 1.29, Ga193 1.87", "O204": "C202 1.30, Ga193 1.91"}, "bader_charges_e": {"Ga193": 2.14, "F195": -0.72, "H197": 0.75, "O198": -1.21, "O204": -1.25}, "gap_eV": {"r²SCAN+rVV10": 2.75, "HSE06-D3(BJ)": 3.63}, "dipole_e_Å": 1.83, "other_bonds_since_the_reactants": "Ga193–O204 formed, and F172–Ga193 and F177–Ga193 parted"}, {"state": "the surface after the step", "is": "a minimum", "lengths_Å": {"O198–Ga193": 1.86}, "stiff_vibrations_per_cm": [1356, 1526], "bonded_neighbours_Å": {"Ga193": "O204 1.85, O198 1.86, F196 1.91, F194 1.91, F184 1.93", "O198": "C199 1.28, Ga193 1.86", "O204": "C202 1.30, Ga193 1.85"}, "bader_charges_e": {"Ga193": 2.12, "O198": -1.21, "O204": -1.22}, "gap_eV": {"r²SCAN+rVV10": 2.78, "HSE06-D3(BJ)": 3.66}, "band_edges_from_the_vacuum_eV": {"r²SCAN+rVV10": {"highest_filled": -7.0, "lowest_empty": -4.22}, "HSE06-D3(BJ)": {"highest_filled": -7.51, "lowest_empty": -3.85}}, "dipole_e_Å": 1.74, "other_bonds_since_the_reactants": "Ga193–O204 formed, and F177–Ga193 parted"}, {"state": "the leaving gas", "is": "a molecule of HF", "lengths_Å": {"H197–F195": 0.92}, "stiff_vibrations_per_cm": [4091], "bonded_neighbours_Å": {"F195": "H197 0.92", "H197": "F195 0.92"}, "bader_charges_e": {"F195": -0.72, "H197": 0.72}, "homo_lumo_gap_eV": {"r²SCAN+rVV10": 9.74, "HSE06-D3(BJ)": 10.74}}]}, "structures": {"about": "Positions in Å of the reacting groups and the atoms that hold them, with the vacuum along +z. The minima and saddles are r²SCAN+rVV10's. The slab is periodic in its plane, so two bonded atoms may be printed a cell apart.", "the path's start": "F184 1.21 11.31 16.70; Ga193 0.24 9.85 17.55; F194 -1.20 10.63 16.50; F195 0.94 10.44 19.07; F196 1.19 8.40 16.82; H197 -0.54 11.18 19.42; O198 -1.01 8.80 18.47; C199 -2.21 8.95 18.88; C200 -2.88 7.69 19.29; C201 -2.91 10.17 19.00; C202 -2.46 11.47 19.03; C203 -3.38 12.62 18.90; O204 -1.21 11.86 19.20; H205 -2.50 6.85 18.71; H206 -3.96 7.76 19.20; H207 -2.65 7.51 20.35; H208 -3.99 10.07 19.04; H209 -3.42 13.16 19.85; H210 -4.38 12.31 18.61; H211 -2.97 13.32 18.17", "the saddle": "F184 1.23 11.28 16.72; Ga193 0.23 9.89 17.57; F194 -1.22 10.55 16.45; F195 1.36 10.10 19.12; F196 1.20 8.44 16.79; H197 0.51 10.87 19.33; O198 -0.89 8.68 18.46; C199 -1.95 8.95 19.11; C200 -2.79 7.79 19.49; C201 -2.38 10.26 19.46; C202 -1.67 11.42 19.29; C203 -2.24 12.76 19.55; O204 -0.41 11.45 18.85; H205 -2.20 6.88 19.49; H206 -3.57 7.69 18.73; H207 -3.28 7.94 20.45; H208 -3.37 10.34 19.87; H209 -1.61 13.30 20.26; H210 -3.26 12.71 19.91; H211 -2.22 13.34 18.62", "the path's end": "F184 1.25 11.24 16.73; Ga193 0.20 9.87 17.58; F194 -1.24 10.56 16.47; F195 1.91 9.81 18.93; F196 1.21 8.46 16.77; H197 1.62 10.53 19.46; O198 -0.78 8.54 18.45; C199 -1.84 8.82 19.14; C200 -2.68 7.65 19.50; C201 -2.19 10.11 19.56; C202 -1.38 11.23 19.43; C203 -1.81 12.56 19.95; O204 -0.21 11.21 18.88; H205 -2.05 6.76 19.62; H206 -3.34 7.46 18.65; H207 -3.27 7.83 20.39; H208 -3.14 10.22 20.06; H209 -1.03 12.97 20.59; H210 -2.75 12.51 20.49; H211 -1.91 13.24 19.10"}, "notes_on_the_results": {"doubts": ["The path's start lies 1.21 eV above the adsorbed complex. No path up to it was converged, so a higher saddle may lie there.", "At the path's start Ga193 has already lost F177 and F172. That opening's saddle wasn't sought, and may be the higher one.", "In the adsorbed complex, from which the barrier counts, the gas is bonded to Ga42 and not to the reacting site. It binds there by 2.25 eV in r²SCAN+rVV10, so much of that value may be its release, and not the reaction's own barrier.", "This path leaves the surface 0.32 eV above its lowest form, so its reaction energy, and any rise to its products, overstate what the exchange has to cost."]}, "run_times": ["search for a molecule's low forms with the learned potential OrbMol-v2, 2 runs (2 to 15 atoms): 16 to 105 s each on 8 vCPUs (AMD EPYC).", "search for the step's paths with the learned potential PET-MAD and D3(BJ) (211 atoms): 11,346 s on 16 vCPUs (Intel Xeon).", "r²SCAN+rVV10 relaxation, with the learned potential PET-MAD choosing the steps, 10 runs (196 to 211 atoms): 111 to 935 s each on 16 vCPUs (AMD EPYC, Intel Xeon).", "r²SCAN+rVV10 single point, with a search for lower electronic states, 13 runs (196 to 211 atoms): 149 to 461 s each on 16 vCPUs (AMD EPYC, AMD EPYC 9755, Intel Xeon, Intel Xeon 6975P-C).", "r²SCAN+rVV10 relaxation of a molecule in the DFT code, with the learned potential PET-MAD choosing the steps, 3 runs (2 to 15 atoms): 15 to 29 s each on 8 vCPUs (AMD EPYC, Intel Xeon).", "r²SCAN+rVV10 single point of a molecule in the DFT code, with a search for lower electronic states, 5 runs (2 to 15 atoms): 14 to 48 s each on 8 vCPUs (AMD EPYC, Intel Xeon).", "r²SCAN+rVV10 search for saddles and their ends in the DFT code, with the learned potential PET-MAD choosing the steps (211 atoms): 3,303 s on 16 vCPUs (AMD EPYC).", "rev-vdW-DF2 single point of a molecule in the DFT code, with a search for lower electronic states, 4 runs (2 to 15 atoms): 14 to 31 s each on 8 vCPUs (AMD EPYC).", "RPBE single point of a molecule in the DFT code, with a search for lower electronic states, 4 runs (2 to 15 atoms): 7 to 18 s each on 8 vCPUs (AMD EPYC).", "HSE06-D3(BJ) single point of a molecule in the DFT code, with a search for lower electronic states, 3 runs (2 to 15 atoms): 14 to 35 s each on 8 vCPUs (AMD EPYC).", "ωB97M-V single point of a molecule in the DFT code, with a search for lower electronic states, 3 runs (2 to 15 atoms): 66 to 111 s each on 8 vCPUs (AMD EPYC, Intel Xeon).", "rev-vdW-DF2 single point, with a search for lower electronic states, 3 runs (196 to 209 atoms): 99 to 450 s each on 16 vCPUs (AMD EPYC, Intel Xeon).", "RPBE single point, with a search for lower electronic states, 3 runs (196 to 209 atoms): 89 to 108 s each on 16 vCPUs (AMD EPYC, Intel Xeon).", "HSE06-D3(BJ) single point, with a search for lower electronic states (196 atoms): 23 s on one H100.", "ωB97M-V single point, with a search for lower electronic states (196 atoms): 61 s on one H100.", "rev-vdW-DF2 single points on 4 structures in the DFT code, with a search for lower electronic states (211 atoms): 523 s on 16 vCPUs (AMD EPYC).", "RPBE single points on 4 structures in the DFT code, with a search for lower electronic states (211 atoms): 450 s on 16 vCPUs (AMD EPYC).", "HSE06-D3(BJ) single points on 4 structures in the DFT code, with a search for lower electronic states (211 atoms): 109 s on one H100.", "ωB97M-V single points on 4 structures in the DFT code, with a search for lower electronic states (211 atoms): 348 s on one H100.", "r²SCAN+rVV10 force constants by finite differences in the DFT code, 5 runs (196 to 211 atoms): 1,218 to 2,453 s each on 16 vCPUs (AMD EPYC, Intel Xeon).", "r²SCAN+rVV10 force constants by finite differences in the DFT code, 2 runs (2 to 15 atoms): 73 to 205 s each on 8 vCPUs (AMD EPYC, Intel Xeon).", "search for bound states with the learned potential PET-MAD and D3(BJ) (211 atoms): 765 s on 16 vCPUs (AMD EPYC).", "HSE06-D3(BJ) single point, with a search for lower electronic states (196 atoms): 747 s on 16 vCPUs (Intel Xeon).", "a run of the DFT code that needed more memory (196 atoms): 851 s on 16 vCPUs (AMD EPYC).", "ωB97M-V single point, with a search for lower electronic states, 2 runs (196 to 209 atoms): 1,040 to 2,551 s each on 32 vCPUs (AMD EPYC, Intel Xeon).", "search for low forms with the learned potential PET-MAD and D3(BJ) (209 atoms): 4,056 s on 16 vCPUs (AMD EPYC).", "HSE06-D3(BJ) single point, with a search for lower electronic states (209 atoms): 789 s on 32 vCPUs (Intel Xeon).", "r²SCAN+rVV10 relaxation of a molecule in the DFT code, with the learned potential OrbMol-v2 choosing the steps, 2 runs (2 to 15 atoms): 12 to 28 s each on 16 vCPUs (AMD EPYC).", "HSE06-D3(BJ) single point of a molecule in the DFT code, with a search for lower electronic states (15 atoms): 13 s on one H200.", "ωB97M-V single point of a molecule in the DFT code, with a search for lower electronic states (15 atoms): 21 s on one H200."]}